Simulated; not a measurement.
{"formula": "Hf3IrPd2Al3", "space_group": "P-62m", "property": "optical response and colour of a metal", "method": {"name": "r²SCAN", "program": "dft", "known_error": "In our tests on 21 metals, its reflectance near 633 nm missed the measured one by 4 percentage points in the median, but by 19 to 28 in copper, TiN and AuAl₂, and in an earlier test by 38 in VN."}, "notes": ["The spectrum is that of independent particles, without local fields or spin–orbit coupling. The free electrons' damping isn't calculated, but taken as 0.1 eV. The transitions between bands are smeared by 0.1 eV, and their lifetimes, which would smooth peaks and dips, are left out.", "A reflectance is a flat surface's at normal incidence, and the colour is that of its mirror reflection in daylight. They and ε are means over polarisations. The film is free-standing and has that mean ε, and the sunlight is AM1.5G. The sphere is far smaller than the wavelength, and a value for a range is a mean over photon energy.", "The lowest plasmon is taken as the first energy at which ε₁ rises through zero with an ε₂ under 2, or under 5 if that zero is sharp. The strongest peak of energy loss can lie far higher. Over 8 eV ε₁ often grazes zero, so the plasmon can be many eV wide, and another zero could have counted. Its energy hasn't been tested against measurement."], "caution": "The crystal's structure or ground state is in some doubt; see the notes after the results.", "values": {"unscreened_plasma_energy_of_free_electrons_eV": 3.73, "least_unscreened_plasma_energy_over_polarisations_eV": 2.32, "polarisation_of_plasmon_and_onset": "along c", "lowest_plasmon_eV": 8.45, "interband_onset_eV": null, "reflectance_percent": {"450 nm": 47, "550 nm": 57, "633 nm": 58, "650 nm": 57}, "permittivity_at_633_nm": {"ε1": 1.5, "ε2": 27}, "interband_ε2": {"0.5 eV": 36, "0.75 eV": 43, "1 eV": 27, "1.25 eV": 19, "1.5 eV": 21, "2 eV": 26, "3 eV": 12, "5 eV": 11}, "colour_CIELAB": {"L*": 80, "a*": -1, "b*": 10, "C*": 10}, "sunlight_absorbed_by_an_opaque_piece_percent": 45, "daylight_through_a_10_nm_film_percent": 22, "width_of_hyperbolic_range_eV": 0.0, "absorption_of_a_small_sphere_in_water_um2_per_um3": {"400 to 700 nm": 16, "700 to 1350 nm": 5.1}, "mean_interband_ε2_from_800_to_2500_nm": 29}, "structure": {"cell": {"a": 6.951, "c": 3.723}, "sites": [["Hf", "3f", 0.4034, 0, 0], ["Ir", "1a", 0, 0, 0], ["Pd", "2d", "1/3", "2/3", 0.5], ["Al", "3g", 0.7487, 0, 0.5]], "relaxed_in": "r²SCAN", "starting_structure": "a calculated one from the Open Quantum Materials Database"}, "ground_state": {"method": "r²SCAN", "program": "dft", "energy_above_hull_meV_per_atom": 38, "magnetic_order": "none"}, "notes_on_the_results": {"notes": ["The free electrons' plasma energy is 3.73 eV (2.3 across c and 5.6 along c). The plasmon is given for light polarised along c, where the crystal conducts best. That polarisation's ε₁ first rises through zero at 1.28 eV, but with an ε₂ of 17 that is too damped to count as a plasmon. The lowest zero that is sharp, or has little loss, is the plasmon at 8.45 eV.", "Up to 8 eV, the mean ε₂ of the transitions between bands has a local peak of 27 at 1.8 eV. For light polarised along c, the ε₂ of the transitions between bands is already over 1 at 0.3 eV, the lowest energy that is looked at, so no onset is given. A clear window, in which it stays under 1 just above the plasmon, is looked for only where the plasmon lies under 5 eV.", "At 633 nm, by axis, ε is 2.7 + 30i across c and −0.75 + 22i along c. Depending on the polarisation, it reflects 58% across c and 56% along c, a contrast of 2 points.", "The absorption of a small sphere of it in water has no strong, clear peak between 0.5 and 5 eV, but rises to 42 μm² per μm³ by 5 eV. The sphere's plasmon needs ε₁ near −3.5 and a small ε₂.", "From 4.53 eV to 5.19 eV, ε₁ is negative for one polarisation and positive for another, and that is the widest of several such stretches. But to count as hyperbolic it has to be larger in size than ε₂ in both, and no such range is 0.05 eV wide. Within that stretch it comes nearest at 5.02 eV, where ε is 2.3 + 11i across c and −2.1 + 10i along c.", "The remaining notes are on the crystal's structure and ground state.", "Started from a learned potential's guess instead, DFT relaxes the crystal into another form, with space group P-62m and 17.27 Å³ per atom, which is 15 meV per atom lower, and which the energy above the hull doesn't count."]}, "run_times": {"this_property": ["r²SCAN single point with independent-particle optics (9 atoms, 588 k-points, 149 bands, k·p interpolation between the k-points): 88 s on 4 vCPUs (AMD EPYC)."]}}